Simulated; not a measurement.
{"formula": "BaLa4Mn5O15", "space_group": "C2/m", "property": "orbital make-up of the electronic states", "method": {"name": "r²SCAN+U (U = 1.7 eV on Mn), with Löwdin's projections of the states", "program": "our DFT code", "known_error": "In our tests on eleven compounds of Cr to Ni, VASP's U, which acts on other orbitals than our DFT code's, gave the d states 1 to 9 points more of the valence edge, in one made the lowest empty state another band's, and moved the d states' centre up by up to 0.4 eV and the anion's p down by up to 0.6 in the five where those were compared, while another choice of orbitals often changes a share by 10 to 60% of itself."}, "notes": ["Our DFT code projects the states on free atoms' orbitals, made orthogonal by Löwdin's method, and our own script averages over energy, so counts and shares are approximate.", "A shell's centre is the mean energy of the middle 80% of its filled states, over all its element's atoms, and its marks are the means around their 10% and 90% points. Its count includes its share of the bonds, so a formally empty shell has one too.", "What a shell has below the lowest energy that is counted, as in the 2s bands of N, O and F, is left out, so its count can be short.", "Energies are from the Fermi level, and states are counted down to −12 eV, or −17 for Ba 5p. A shell may have gaps between its marks, so its centre is a mean and needn't be a level. Weight in a distant band can pull a mark far out, and the centre too.", "The U lowers the filled states of the shell that it acts on and raises the empty ones, so these figures depend on its size.", "Densities of states are of both spins, and are converged to about 5%, except beside narrow peaks and in dips. Those at the Fermi level are averaged over about 0.1 eV, so beside a steep edge they take in its tail.", "The rest of the states lies in shells that aren't named, such as most elements' outer s, or in no orbital, as between the atoms. Most metals' empty p shells aren't projected on, so their neighbours' counts and shares take in part of that weight.", "The empty d shell of Ba is projected on for the shares, and not for the counts.", "The d shells of Ba and La are wide enough to take in part of the neighbours' states, so their weight in the filled states and at the Fermi level can be too high.", "The f shell of La is empty in the free atom, so its count is mixed in from other states, and its weight in the filled states and at the Fermi level depends much on the projection.", "These states are calculated without spin–orbit coupling, which would split Ba 5p.", "The remaining notes are on the crystal's structure and ground state.", "r²SCAN+U can choose the wrong magnetic order, or give one to a crystal that really has none."], "caution": "The crystal's structure or ground state is in some doubt; see the notes after the results.", "structure": {"cell": {"a": 16.58, "b": 5.531, "c": 6.773, "beta": 105.8}, "sites": [["Ba", "2a", 0, 0, 0], ["La", "4i", 0.2008, 0, 0.7973], ["La", "4i", 0.4013, 0, 0.5934], ["Mn", "2c", 0, 0, 0.5], ["Mn", "4i", 0.2013, 0, 0.2997], ["Mn", "4i", 0.3997, 0, 0.1007], ["O", "2b", 0, 0.5, 0], ["O", "4f", 0.25, 0.25, 0.5], ["O", "4i", 0.1038, 0, 0.4088], ["O", "4i", 0.3043, 0, 0.2181], ["O", "8j", 0.0504, 0.2568, 0.6899], ["O", "8j", 0.1587, 0.2546, 0.0976]], "relaxed_in": "r²SCAN+U (U = 1.7 eV on Mn)", "starting_structure": "a calculated one from the Alexandria database"}, "values": {"filled_shells": {"Ba 5p": {"electrons_per_atom": 5.9, "centre_eV": -12.21, "lower_mark_eV": -12.3, "upper_mark_eV": -10.3}, "La 5d": {"electrons_per_atom": 1.1, "centre_eV": -4.46, "lower_mark_eV": -6.4, "upper_mark_eV": -2.6}, "La 4f": {"electrons_per_atom": 0.2, "centre_eV": -3.5, "lower_mark_eV": -5.9, "upper_mark_eV": -2.3}, "Mn 3d": {"electrons_per_atom": 4.9, "centre_eV": -4.61, "lower_mark_eV": -6.7, "upper_mark_eV": -1.7}, "O 2p": {"electrons_per_atom": 5.0, "centre_eV": -4.17, "lower_mark_eV": -6.5, "upper_mark_eV": -2.4}}, "states_at_the_fermi_level_per_eV_per_atom": 0.079, "mean_states_per_eV_per_atom_in_ranges_from_the_fermi_level": {"−1.5 to 0 eV": 0.095, "−0.3 to 0 eV": 0.079, "0 to 0.3 eV": 0.08, "0 to 1.5 eV": 0.094}, "shares_at_the_fermi_level_percent": {"Mn 3d": 52, "O 2p": 40, "the rest": 7}, "states_at_the_fermi_level_per_eV_per_atom_of_its_element": {"Ba 5d": 0.002, "La 5d": 0.002, "La 4f": 0.001, "Mn 3d": 0.21, "O 2p": 0.053}}, "ground_state": {"method": "r²SCAN+U", "program": "our DFT code", "energy_above_hull_meV_per_atom": 11, "magnetic_order": "ferromagnetic", "kind_of_order_is_decided_in_this_method": false}, "notes_on_the_results": {"notes": ["Within 1.5 eV of the Fermi level the density of states, per eV and atom and averaged over about 0.1 eV, is highest (0.14) at −1.00 eV. Within 1.5 eV of the Fermi level it is lowest (0.064) at the lower end of that range.", "The remaining notes are on the crystal's structure and ground state.", "The electrons with a U may settle in several states, and this is the lowest that a search found in this cell.", "The crystal comes out as a metal with its U, which suits insulators: a U favours moments, and an order of charges or orbitals that would open a gap can be missed."]}, "run_times": {"this_property": ["Our DFT code, r²SCAN+U single point with density of states, 2 runs (25 atoms, 294 k-points, 1,690-point k-mesh for the density of states, spin-polarised): 5.2 to 5.7 min each on 16 vCPUs (AMD EPYC).", "Of these, the runs added for the analysis of the shells (methods run: r²SCAN+U) used 91 vCPU-minutes.", "Of these, the runs added for the analysis of the Fermi level (methods run: r²SCAN+U) used 83 vCPU-minutes.", "A calculation may also rest on runs that weren't added for it."]}}